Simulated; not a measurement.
{"formula": "Tl5Sn3Br12", "space_group": "P-62m", "property": "orbital make-up of the electronic states", "method": {"name": "r²SCAN+rVV10, with Löwdin's projections of the states", "program": "our DFT code", "known_error": "In our tests on 61 crystals, our DFT code and VASP agreed within 0.05 eV on a centre and 1 point on a share nine times in ten, but another choice of orbitals often changes a share by 10 to 60% of itself, and typically moves a centre by 0.1 eV, or by 0.3 for an early metal's d and 0.7 for a metal's p."}, "notes": ["Our DFT code projects the states on free atoms' orbitals, made orthogonal by Löwdin's method, and our own script averages over energy, so counts and shares are approximate.", "A shell's centre is the mean energy of the middle 80% of its filled states, over all its element's atoms, and its marks are the means around their 10% and 90% points. Its count includes its share of the bonds, so a formally empty shell has one too.", "Energies are from the Fermi level, and states are counted down to −17 eV. A shell may have gaps between its marks, so its centre is a mean and needn't be a level. Weight in a distant band can pull a mark far out, and the centre too.", "Densities of states are of both spins, and are converged to about 5%, except beside narrow peaks and in dips. Those at the Fermi level are averaged over about 0.1 eV, so beside a steep edge they take in its tail.", "The rest of the states lies in shells that aren't named, such as most elements' outer s, or in no orbital, as between the atoms.", "These states are calculated without spin–orbit coupling, which would split Br 4p, Sn 5p and Tl 6p."], "caution": "The crystal's structure or ground state is in some doubt; see the notes after the results.", "values": {"filled_shells": {"Tl 6s": {"electrons_per_atom": 2.0, "centre_eV": -3.89, "lower_mark_eV": -5.3, "upper_mark_eV": -0.9}, "Tl 6p": {"electrons_per_atom": 0.8, "centre_eV": null, "lower_mark_eV": null, "upper_mark_eV": -1.8}, "Sn 5s": {"electrons_per_atom": 1.9, "centre_eV": -5.22, "lower_mark_eV": -7.7, "upper_mark_eV": -0.2}, "Sn 5p": {"electrons_per_atom": 1.5, "centre_eV": null, "lower_mark_eV": null, "upper_mark_eV": -2.7}, "Br 4p": {"electrons_per_atom": 5.3, "centre_eV": -2.38, "lower_mark_eV": -4.3, "upper_mark_eV": -1.0}}, "states_at_the_fermi_level_per_eV_per_atom": 0.38, "mean_states_per_eV_per_atom_in_ranges_from_the_fermi_level": {"−1.5 to 0 eV": 0.46, "−0.3 to 0 eV": 0.67, "0 to 0.3 eV": 0.17, "0 to 1.5 eV": 0.034}, "shares_at_the_fermi_level_percent": {"Br 4p": 67, "Sn 5s": 30, "Tl 6p": 1, "Tl 6s": 1, "the rest": 1}, "states_at_the_fermi_level_per_eV_per_atom_of_its_element": {"Tl 6s": 0.011, "Tl 6p": 0.013, "Sn 5s": 0.78, "Sn 5p": 0.006, "Br 4p": 0.43}}, "structure": {"cell": {"a": 13.341, "c": 4.402}, "sites": [["Tl", "2c", "1/3", "2/3", 0], ["Tl", "3f", 0.287, 0, 0], ["Sn", "3g", 0.6728, 0, 0.5], ["Br", "3f", 0.53, 0, 0], ["Br", "3f", 0.8207, 0, 0], ["Br", "6k", 0.2007, 0.4512, 0.5]], "relaxed_in": "r²SCAN+rVV10", "starting_structure": "a calculated one from the Alexandria database"}, "ground_state": {"method": "r²SCAN+rVV10", "program": "our DFT code", "energy_above_hull_meV_per_atom": 47, "magnetic_order": "none"}, "notes_on_the_results": {"notes": ["Part of Tl 6p lies far down, among the s bands, which pull its lower mark down to −14.7 eV, and can pull its centre too, which comes out at −4.80 eV, so neither is given as a value.", "Part of Sn 5p lies far down, among the s bands, which pull its lower mark down to −14.7 eV, and can pull its centre too, which comes out at −4.62 eV, so neither is given as a value.", "Within 1.5 eV of the Fermi level the density of states, per eV and atom and averaged over about 0.1 eV, is highest (0.72) at −0.20 eV. It stays above half of that from −0.38 to +0.03 eV. Within 1.5 eV of the Fermi level it is lowest (0.000) at +1.30 eV.", "The remaining notes are on the crystal's structure and ground state.", "In our runs, under 1% of the halogen-rich crystals that began from a measured structure were metals without moments. So the real crystal may distort, split its valences or take moments, and have a gap, though HSE06 seldom opened one in such a metal's own structure."]}, "run_times": {"this_property": ["Our DFT code, r²SCAN+rVV10 single point with density of states (20 atoms, 72 k-points, 540-point k-mesh for the density of states): 3.0 min on 16 vCPUs (Intel Xeon)."]}}